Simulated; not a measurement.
{"material": "amorphous Al₅₂B₂₀Si₁₆Zr₁₂ oxide", "family": "silicate glasses and oxynitrides", "design": {"base": "Al", "second": "Si", "second_percent": 16, "third": "B", "third_percent": 20, "fourth": "Zr", "fourth_percent": 12, "nitrogen": 0}, "nominal_atomic_percent": {"Al": 19.7, "B": 7.58, "O": 62.12, "Si": 6.06, "Zr": 4.55}, "method": "One cell of this glass, which learned potentials quenched from the melt and DFT then relaxed. One cell's values scatter about the glass's. Springs kept the hot anions from pairing. So fast a quench leaves more disorder than a real glass has, and the composition may really crystallise or unmix. VASP then calculated the cells in r²SCAN+rVV10 at one k-point, without spin. A cell counts as relaxed if no force is over 0.15 eV/Å. A learned potential proposes how the ions follow a strain or a field, and directions in which it slides are pinned. That can leave one cell's modulus a fifth too high. The moduli are Voigt's averages, an upper bound. Neighbours are counted within 1.32 times the cation's usual distance to its three nearest anions, and their means are over the cations. The mean bond length averages each kind of bond's median. The formation energy is from the elements' crystals and molecules, whose runs had their own cutoff and k-meshes, with no correction. The electrons' responses are plain r²SCAN's. The spectrum is of independent electrons on a finer mesh, with the empty bands raised by HSE06's shift. Tauc's line is fitted where α is 30,000 to 200,000 per cm, and no gap is given where it ends well below the cells' lowest transitions. The index is at 633 nm, from ε∞ in a finite field, with that spectrum's dispersion.", "check_against_measurements": {"summary": "Against measurements on dense films and bulk glasses of oxides and oxynitrides, this method's mean error, and its root-mean-square error in a change, were: density 1% low and 5% (45 cases); Young's modulus 18% low and 21% (29 cases); index 1% high and 3% (34 cases); dielectric constant κ 3% low and 37% (76 cases); Tauc gap 13% low and 23% (31 cases, and 1 with no value). Over amorphous materials of all sorts, they were 1% high and 2% for 50 bond lengths, and 1% high and 13% for 53 coordination numbers. No formation energy or thermal conductivity was compared.", "properties": {"density": {"bar": "met", "least_change_taken_as_resolved": "12%"}, "Young's modulus": {"bar": "missed, with an error in a change of 21% (23% among films), against a bar of 11% and 64% for predicting no change", "least_change_taken_as_resolved": "26%"}, "refractive index": {"bar": "missed, with an error in a change of 4.1% among films, against a bar of 3.5% and 19% for predicting no change", "least_change_taken_as_resolved": "7%"}, "dielectric constant κ": {"bar": "missed, with an error in a change of 37% (45% among films), against a bar of 15% and 90% for predicting no change", "least_change_taken_as_resolved": "57%"}, "Tauc gap": {"bar": "missed, with an error in a change of 23%, against a bar of 9% and 39% for predicting no change", "least_change_taken_as_resolved": "26%"}, "mean bond length": {"bar": "missed, with an error in a change of 2.7% among films, against a bar of 2% and 22% for predicting no change", "least_change_taken_as_resolved": "4%"}, "mean coordination number": {"bar": "missed, with an error in a change of 13% (15% among films), against a bar of 10% and 69% for predicting no change", "least_change_taken_as_resolved": "17%"}}}, "atoms_in_the_cell": {"Al": 20, "B": 8, "O": 64, "Si": 6, "Zr": 5}, "density_g_per_cm3": 3.204, "youngs_modulus_gpa": 111.576, "mean_coordination": 4.385, "mean_bond_length_angstrom": 1.774, "formation_energy_ev_per_atom": -3.081, "static_dielectric_constant": 8.056, "refractive_index": 1.699, "tauc_gap_ev": 5.801, "bulk_modulus_gpa": 86.208, "shear_modulus_gpa": 43.439, "electronic_dielectric_constant": 2.835, "hse06_gap_between_levels_at_gamma_ev": 5.375, "failures": [], "structure_from_the_learned_potential": {"cubic_cell_side_angstrom": 10.597, "positions_angstrom": {"Al": [[5.353, 4.94, 10.372], [4.246, 7.074, 8.273], [7.901, 4.959, 5.015], [0.856, 6.223, 0.644], [8.164, 10.044, 4.117], [6.642, 9.846, 8.62], [9.709, 1.996, 5.473], [9.574, 6.073, 8.457], [7.614, 7.838, 6.606], [0.948, 4.096, 5.797], [7.002, 7.27, 9.94], [8.842, 9.056, 9.899], [10.122, 8.158, 5.795], [5.235, 1.924, 9.865], [4.78, 0.577, 4.05], [1.778, 1.344, 3.117], [3.387, 5.61, 5.43], [6.848, 1.819, 7.101], [5.485, 7.139, 5.249], [9.251, 7.146, 2.912]], "B": [[5.781, 10.066, 5.896], [6.186, 2.94, 4.454], [3.397, 5.928, 1.58], [10.269, 2.696, 10.52], [0.886, 6.318, 4.42], [3.457, 3.036, 8.852], [4.606, 9.513, 9.806], [9.154, 0.565, 7.819]], "O": [[8.462, 4.704, 8.372], [3.458, 7.115, 2.24], [9.343, 7.144, 7.048], [4.529, 3.653, 9.627], [6.469, 10.439, 4.643], [0.43, 5.71, 9.566], [6.184, 2.612, 5.746], [7.032, 8.152, 8.251], [1.736, 10.16, 2.955], [8.849, 7.244, 9.723], [8.639, 1.593, 7.039], [0.498, 5.002, 4.282], [4.617, 9.955, 2.783], [2.723, 4.043, 5.781], [6.741, 2.509, 8.743], [2.142, 10.314, 0.185], [2.777, 6.257, 8.658], [0.396, 2.438, 3.383], [4.332, 6.622, 6.569], [7.065, 6.311, 5.81], [2.075, 6.647, 4.886], [9.236, 0.714, 4.483], [8.565, 8.913, 5.52], [1.092, 8.898, 8.773], [5.493, 6.399, 9.404], [4.311, 8.78, 8.721], [0.617, 5.143, 7.223], [6.582, 4.167, 4.078], [10.486, 3.642, 0.863], [7.329, 0.249, 2.275], [4.462, 0.08, 5.72], [4.689, 5.796, 4.277], [7.164, 9.099, 10.475], [5.986, 1.996, 0.825], [8.402, 10.398, 8.707], [10.473, 7.299, 4.262], [8.393, 8.678, 2.83], [2.338, 0.31, 7.449], [4.083, 2.515, 7.666], [3.319, 1.773, 9.755], [10.145, 9.673, 0.185], [9.057, 2.614, 9.879], [3.193, 1.553, 4.201], [7.03, 4.449, 10.531], [0.937, 9.001, 6.19], [8.258, 5.744, 3.42], [5.819, 2.051, 3.432], [4.644, 5.229, 1.391], [5.335, 0.119, 9.519], [2.441, 1.892, 1.607], [8.145, 2.833, 2.303], [1.47, 7.936, 0.621], [10.198, 6.143, 1.83], [2.31, 5.371, 1.055], [2.207, 3.688, 8.743], [4.572, 9.063, 0.493], [9.088, 3.681, 5.186], [6.725, 6.999, 1.153], [6.402, 0.121, 7.098], [0.782, 2.355, 6.037], [6.026, 7.69, 3.534], [10.423, 0.264, 7.635], [0.634, 1.774, 10.173], [5.925, 8.632, 6.071]], "Si": [[1.125, 9.9, 7.475], [0.998, 9.212, 10.343], [2.1, 1.411, 0.159], [7.861, 3.623, 9.412], [1.634, 5.174, 8.52], [6.923, 1.809, 2.092]], "Zr": [[2.963, 9.066, 1.952], [2.934, 1.757, 6.25], [9.851, 3.877, 2.733], [6.113, 5.851, 2.766], [6.383, 9.016, 1.931]]}}, "structure_relaxed_by_dft": {"cubic_cell_side_angstrom": 10.564, "positions_angstrom": {"Al": [[5.333, 4.92, 10.38], [4.28, 7.045, 8.246], [7.978, 4.958, 5.054], [0.851, 6.206, 0.617], [8.127, 10.052, 4.08], [6.45, 9.691, 8.551], [9.627, 1.971, 5.557], [9.582, 6.039, 8.381], [7.636, 7.822, 6.563], [0.777, 4.069, 5.743], [7.03, 7.147, 9.935], [8.745, 8.999, 9.809], [10.132, 8.187, 5.749], [5.218, 1.925, 9.884], [4.762, 0.572, 4.021], [1.812, 1.408, 3.089], [3.366, 5.546, 5.427], [6.721, 1.782, 7.123], [5.484, 7.052, 5.243], [9.242, 7.135, 2.895]], "B": [[5.711, 9.99, 5.856], [6.197, 2.908, 4.469], [3.365, 5.909, 1.616], [10.244, 2.7, 10.438], [0.925, 6.342, 4.395], [3.466, 3.038, 8.804], [4.604, 9.484, 9.835], [9.027, 0.532, 7.83]], "O": [[8.43, 4.689, 8.301], [3.365, 7.077, 2.317], [9.371, 7.141, 6.983], [4.513, 3.652, 9.614], [6.428, 10.379, 4.616], [0.447, 5.705, 9.514], [6.095, 2.555, 5.745], [7.092, 8.063, 8.22], [1.73, 10.19, 2.975], [8.86, 7.178, 9.69], [8.526, 1.567, 7.035], [0.524, 5.038, 4.206], [4.612, 9.95, 2.72], [2.601, 4.026, 5.774], [6.692, 2.506, 8.743], [2.108, 10.292, 0.204], [2.766, 6.296, 8.608], [0.453, 2.508, 3.33], [4.35, 6.538, 6.563], [7.086, 6.286, 5.798], [2.095, 6.654, 4.923], [9.132, 0.816, 4.438], [8.564, 8.935, 5.491], [1.164, 8.888, 8.725], [5.475, 6.369, 9.403], [4.545, 8.781, 8.656], [0.569, 5.134, 7.199], [6.69, 4.115, 4.135], [10.463, 3.679, 0.783], [7.317, 0.243, 2.255], [4.383, 10.558, 5.656], [4.696, 5.67, 4.289], [7.09, 8.97, 10.463], [5.985, 2.076, 0.853], [8.241, 10.355, 8.691], [10.486, 7.338, 4.212], [8.35, 8.648, 2.837], [2.293, 0.409, 7.472], [4.103, 2.533, 7.611], [3.322, 1.762, 9.695], [10.066, 9.633, 0.105], [9.022, 2.6, 9.81], [3.223, 1.609, 4.173], [7.033, 4.477, 10.487], [0.962, 9.065, 6.134], [8.305, 5.721, 3.449], [5.835, 2.048, 3.424], [4.633, 5.233, 1.427], [5.33, 0.127, 9.62], [2.474, 1.923, 1.57], [8.157, 2.851, 2.289], [1.438, 7.919, 0.619], [10.162, 6.133, 1.799], [2.301, 5.349, 1.034], [2.219, 3.7, 8.681], [4.452, 8.929, 0.486], [9.227, 3.746, 5.338], [6.753, 6.903, 1.188], [6.275, 0.091, 7.083], [0.748, 2.303, 6.03], [5.978, 7.608, 3.527], [10.303, 0.213, 7.651], [0.642, 1.775, 10.107], [5.919, 8.561, 6.047]], "Si": [[1.112, 9.927, 7.456], [0.976, 9.189, 10.293], [2.104, 1.411, 0.136], [7.829, 3.618, 9.358], [1.641, 5.183, 8.462], [6.938, 1.818, 2.095]], "Zr": [[2.917, 9.028, 1.986], [2.894, 1.818, 6.21], [9.872, 3.919, 2.655], [6.143, 5.761, 2.789], [6.367, 8.949, 1.939]]}}, "run_times": ["melt and quench on the learned potential PET-MAD-S 1.6 (with VASP's single points, to correct its pressure), 6 runs (98 to 103 atoms): 6,035 to 6,492 s each on 4 vCPUs (AMD EPYC).", "r²SCAN+rVV10 relaxation in VASP, 6 runs (98 to 103 atoms): 333 to 875 s each on 16 vCPUs (AMD EPYC, Intel Xeon).", "r²SCAN response to a field in VASP, 4 runs (98 to 103 atoms): 1,239 to 1,601 s each on 16 vCPUs (AMD EPYC).", "r²SCAN+rVV10 force constants in VASP, 4 runs (98 to 103 atoms): 547 to 583 s each on 16 vCPUs (AMD EPYC, Intel Xeon).", "r²SCAN+rVV10 elastic constants in VASP, 5 runs (98 to 103 atoms): 681 to 996 s each on 16 vCPUs (AMD EPYC, Intel Xeon).", "HSE06 levels in VASP, 4 runs (98 to 103 atoms): 125 to 235 s each on 16 vCPUs (AMD EPYC, Intel Xeon).", "r²SCAN optical spectrum in VASP, 4 runs (98 to 103 atoms): 400 to 758 s each on 16 vCPUs (AMD EPYC, Intel Xeon).", "r²SCAN+rVV10 elastic constants in VASP, with no result: 612 s on 16 vCPUs (AMD EPYC)."]}